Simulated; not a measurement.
{"formula": "BiCr2SbO8", "space_group": "Cmmm", "property": "Bader charges", "method": {"name": "r²SCAN+U (U = 1 eV on Cr), with Bader's analysis of the density", "program": "our DFT code", "known_error": "In our tests on over 100 crystals, our DFT code's and VASP's mean charges of an element differed by 0.01 e in the median, and by about 0.3 e at most, in perchlorates, where our DFT code's match a calculation with all the electrons."}, "notes": ["Sites are numbered by element in the order of the structure's list, and are given only where an element's atoms differ by 0.05 e or more.", "A Bader charge is not an oxidation state: in a salt it's usually smaller, and in an alloy it also counts how the atoms share the space.", "Our own script averages the atoms' charges, and gives any maximum of the density on a bond between two like atoms of a non-metal or metalloid to those atoms.", "The values leave out spin–orbit coupling.", "The remaining notes are on the crystal's structure and ground state.", "In our tests on oxides, the gap in r²SCAN with a U missed measured ones by 0.5 eV on average, and was about as often too wide as too narrow.", "r²SCAN+U can choose the wrong magnetic order, or give one to a crystal that really has none."], "values": {"mean_charges_e": {"Bi": 2.64, "Cr": 1.95, "Sb": 3.09, "O": -1.2}, "charges_of_unlike_sites_e": {"O1": -1.15, "O2": -1.24, "O3": -1.21}, "mean_basin_volumes_Å3": {"Bi": 12.4, "Cr": 7.9, "Sb": 8.9, "O": 12.3}}, "structure": {"cell": {"a": 6.468, "b": 6.606, "c": 6.329}, "sites": [["Bi", "2a", 0, 0, 0], ["Cr", "4l", 0, 0.5, 0.2571], ["Sb", "2d", 0, 0, 0.5], ["O", "4g", 0.3175, 0, 0], ["O", "4h", 0.305, 0, 0.5], ["O", "8n", 0, 0.1995, 0.2634]], "relaxed_in": "r²SCAN+U (U = 1 eV on Cr)", "starting_structure": "a calculated one from the Alexandria database"}, "ground_state": {"method": "r²SCAN+U", "program": "our DFT code", "energy_above_hull_meV_per_atom": 77, "magnetic_order": "antiferromagnetic"}, "run_times": {"this_property": ["Our DFT code, r²SCAN+U single point with Bader charges (24 atoms, 384 k-points, spin-polarised): 64 s on 16 vCPUs (AMD EPYC)."]}}